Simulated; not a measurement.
{"formula": "Cs2Sr3Cl8", "space_group": "C2/m", "property": "band gap", "method": {"name": "HSE06, without phonons or spin–orbit coupling, but for the values that name the coupling", "program": "dft"}, "notes": ["Coordinates of k are in the reciprocal axes of the conventional cell."], "structure": {"cell": {"a": 16.26, "b": 8.8, "c": 7.478, "beta": 109.51}, "sites": [["Cs", "4i", 0.2731, 0, 0.8355], ["Sr", "2a", 0, 0, 0], ["Sr", "4h", 0, 0.2586, 0.5], ["Cl", "4i", 0.0963, 0, 0.4068], ["Cl", "4i", 0.3877, 0, 0.5282], ["Cl", "8j", 0.1035, 0.2212, 0.8921]], "relaxed_in": "r²SCAN+rVV10", "starting_structure": "a calculated one from the Alexandria database"}, "values": {"band_gap_eV": 6.52, "gap_type": "indirect", "valence_top_at": "zone-boundary point k = (0.5, 0.5, −0.5)", "conduction_bottom_at": "Γ", "least_direct_gap_eV": 6.64, "least_direct_gap_at": "Γ", "band_gap_with_spin_orbit_eV": 6.51}, "ground_state": {"method": "r²SCAN+rVV10", "program": "dft", "energy_above_hull_meV_per_atom": 80, "band_gap_eV": 5.73, "magnetic_order": "none"}, "notes_on_the_results": {"notes": ["The gap with spin–orbit coupling is HSE06's, less the 0.01 eV that the coupling takes from the gap in r²SCAN on this structure."], "on_the_method": {"known_error": "In our tests on 19 halides to which it gave over 6 eV, HSE06 was 2 eV narrower than the measured gap on average."}}, "run_times": {"this_property": ["HSE06 single point with band energies (13 atoms, 12 k-points, bands at 5 k-points): 9 s on 16 vCPUs (AMD EPYC 9R45).", "r²SCAN single point, 2 runs (13 atoms): 8 s (24 k-points) and 14 s (84 k-points) on 4 vCPUs (Intel Xeon).", "r²SCAN single point with band energies, 2 runs (13 atoms, 24 k-points): 6 s (bands at 28 k-points) and 14 s (bands at 65 k-points) on 16 vCPUs (Intel Xeon).", "r²SCAN+SOC single point with band energies (13 atoms, 24 k-points, with a search for the band edges over many further k-points): 26 s on 16 vCPUs (Intel Xeon).", "Together these used 16 vCPU-minutes.", "Of these, the runs added for a study of the band edges with spin–orbit coupling (methods run: r²SCAN, r²SCAN+SOC) used 14 vCPU-minutes.", "A calculation may also rest on runs that weren't added for it."]}}